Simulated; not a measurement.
{"material": "amorphous Ge₂₅Sb₂₀Si₇Te₄₈", "nominal_atomic_percent": {"Ge": 25.0, "Sb": 20.0, "Si": 7.0, "Te": 48.0}, "how_its_cells_were_made": "A learned potential (a NEP) cooled 6 melts of about 100 atoms (starting temperature 1200 K) at 0.7 K/ps, under 0.3 GPa, and another, PET-MAD, annealed them. VASP, in r²SCAN+rVV10 without spin, then relaxed each glass's atoms and volume at 0 K. The melts were cooled under a load, which was chosen to bring six trial glasses near their measured densities. So fast a quench leaves more disorder than a real glass has, and the composition may really crystallise or unmix.", "cell": "Number 4 of 6. One cell's values scatter about the glass's.", "atoms_in_the_cell": {"Ge": 25, "Sb": 20, "Si": 7, "Te": 48}, "structure": {"method": "A learned potential's quench, last relaxed in r²SCAN+rVV10 by our DFT code.", "cubic_cell_side_angstrom": 14.791, "positions_angstrom": {"Ge": [[13.87, 0.53, 0.76], [4.23, 10.25, 4.81], [6.57, 14.76, 12.13], [9.7, 3.48, 0.92], [5.58, 14.51, 2.95], [12.65, 5.58, 0.63], [7.14, 6.85, 7.67], [1.6, 9.8, 8.61], [10.75, 11.15, 0.36], [10.86, 7.28, 6.29], [4.85, 7.45, 12.56], [1.25, 5.52, 2.83], [9.63, 14.58, 12.43], [13.15, 10.81, 3.9], [12.32, 8.48, 9.69], [5.08, 4.76, 3.42], [3.06, 5.88, 8.89], [3.14, 13.67, 14.52], [12.33, 2.6, 12.54], [4.78, 0.16, 10.14], [12.7, 6.33, 8.29], [3.1, 7.65, 5.41], [6.08, 11.27, 8.67], [3.39, 13.35, 6.88], [2.89, 3.52, 7.9]], "Sb": [[2.88, 5.86, 11.62], [12.72, 0.5, 9.42], [7.47, 7.56, 0.59], [4.38, 3.44, 12.11], [7.76, 10.51, 12.78], [10.98, 14.41, 7.25], [5.98, 9.24, 10.87], [14.55, 13.17, 5.29], [14.67, 7.26, 11.84], [13.71, 4.64, 4.52], [1.19, 14.5, 3.09], [14.29, 11.33, 11.38], [1.97, 12.07, 1.62], [11.25, 7.74, 1.67], [8.09, 7.33, 10.2], [1.3, 14.4, 12.68], [12.56, 9.22, 12.33], [6.95, 3.37, 0.65], [14.65, 2.33, 6.15], [9.47, 0.67, 2.53]], "Si": [[10.97, 3.58, 7.51], [13.1, 2.79, 8.21], [6.36, 1.05, 14.37], [5.32, 3.22, 8.11], [9.22, 11.31, 10.74], [3.65, 7.59, 1.75], [10.0, 11.95, 3.94]], "Te": [[8.32, 8.07, 5.67], [6.85, 4.52, 6.49], [12.95, 3.33, 2.11], [7.8, 14.0, 0.71], [2.7, 2.01, 10.27], [4.13, 1.03, 0.89], [6.81, 5.81, 13.26], [5.67, 0.72, 7.69], [0.63, 14.29, 7.73], [4.67, 11.67, 2.53], [8.07, 13.04, 9.3], [8.44, 13.82, 4.63], [5.88, 11.97, 6.06], [8.92, 5.77, 2.28], [12.48, 7.99, 4.18], [1.07, 7.24, 7.75], [7.21, 2.32, 3.3], [4.67, 7.81, 7.87], [0.63, 2.02, 13.93], [14.32, 12.81, 14.2], [5.26, 12.71, 13.27], [13.14, 9.79, 0.75], [10.88, 4.72, 5.22], [10.4, 1.79, 10.73], [11.25, 12.5, 11.63], [1.89, 11.12, 5.9], [10.34, 5.28, 9.23], [3.53, 5.15, 1.08], [11.81, 12.91, 2.45], [11.31, 0.83, 14.37], [2.85, 4.87, 5.02], [12.57, 0.7, 5.08], [11.26, 11.14, 5.93], [1.69, 9.44, 11.7], [10.88, 4.78, 13.56], [0.2, 5.89, 14.32], [9.78, 9.42, 9.04], [3.81, 12.49, 9.71], [3.41, 0.47, 4.62], [6.53, 3.71, 10.32], [4.23, 9.08, 14.59], [9.03, 10.23, 2.37], [1.47, 8.25, 2.87], [5.49, 7.51, 3.51], [14.07, 4.41, 9.87], [9.66, 8.52, 13.66], [13.72, 10.48, 8.53], [9.22, 1.82, 7.17]]}}, "density": {"method": "The volume that VASP's r²SCAN+rVV10 gave after the learned potential's quench.", "known_error": "It was about 4% under the measured density in 32 chalcogenide glasses and films.", "g_per_cm3": 5.43}, "thermal_conductivity": {"method": "Calculated by the harmonic theory of Allen and Feldman, in r²SCAN+rVV10 without spin, by our plane-wave PAW DFT code. That relaxed the cell's atoms again at its volume, to 0.003 eV/Å, and found its force constants by perturbation theory, at 300 eV and Γ. They were interpolated to 4×4×4 wavevectors, with the long-ranged forces of the Born charges. A mode's diffusivity sums its couplings to the others by the heat flux, and we gave that sum's delta function a Gaussian's standard deviation of 0.31 meV, which is four spacings of the lower half of the modes. The modes have Bose–Einstein statistics, and the structure is frozen at every temperature. Anharmonicity, the long free paths of sound waves, any electrons' heat and a film's interfaces are left out.", "known_error": "It usually reads low, and it failed its check on changes. For about 35 chalcogenide glasses and films at room temperature, it gave a median of about 0.75 of the measured value, and 0.6 to 1.15 for eight in ten. Most bulk selenides read about 0.7, as did Ge₂Sb₂Te₅, the best-measured film, while one laboratory's films and two Te-rich glasses mostly read high. It followed the changes among bulk Ge–Ga–Se glasses, but among like tellurides it did worse than assuming none. Other temperatures are unchecked, and many such glasses soften or crystallise below 600 K.", "at_300_k_w_per_m_k": 0.149, "along_x_y_and_z_at_300_k_w_per_m_k": [0.137, 0.155, 0.154], "by_temperature_w_per_m_k": {"100 K": 0.139, "150 K": 0.145, "200 K": 0.147, "250 K": 0.148, "300 K": 0.149, "400 K": 0.149, "500 K": 0.15, "600 K": 0.15}}, "dielectric_response": {"method": "Perturbation theory in r²SCAN+rVV10 by our DFT code, on one shifted k-point, with the ions' part from the harmonic modes at Γ. One soft mode can dominate that part in a cell.", "known_error": "These weren't checked against measurements, and defect levels in a quenched cell's gap can inflate them. In 99 chalcogenide cells the electronic constant was a median 6% above that of a method in VASP, and the static one 9%. In this cell, the program warned that the k-points may be too few for this response.", "electronic_dielectric_constant": 18.7, "static_dielectric_constant": 40.4, "mean_born_charges_e": {"Ge": 2.22, "Sb": 1.76, "Si": 1.79, "Te": -2.15}}, "run_times": ["r²SCAN+rVV10 relaxation, perturbation theory with a field and Allen–Feldman sums in our DFT code (100 atoms): 1,581 s on 16 vCPUs (AMD EPYC)."]}